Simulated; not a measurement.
{"formula": "InGaTe2", "space_group": "I4/mcm", "property": "electron–phonon coupling and superconductivity", "method": {"name": "An attempt at harmonic phonons and their coupling to the electrons by linear response in PBEsol, with spin–orbit coupling", "program": "dft", "known_error": "In our tests on 11 heavy superconductors it gave 0.4 to 3.4 times the measured transition temperatures, and typically 0.8 times."}, "notes": ["The second relaxation and the linear response have no dispersion forces.", "The second relaxation has no spin–orbit coupling.", "It's in PBEsol since we don't run r²SCAN's linear response with spin–orbit coupling."], "caution": "The crystal's structure or ground state is in some doubt; see the notes after the results.", "structure": {"cell": {"a": 8.41, "c": 6.743}, "sites": [["In", "4a", 0, 0, 0.25], ["Ga", "4b", 0, 0.5, 0.25], ["Te", "8h", 0.1717, 0.6717, 0]], "relaxed_in": "r²SCAN+rVV10", "starting_structure": "a calculated one from the Materials Project"}, "values": {"electron_phonon_coupling_lambda": null, "superconducting_temperature_K": null}, "ground_state": {"method": "r²SCAN+rVV10", "program": "dft", "energy_above_hull_meV_per_atom": 79, "magnetic_order": "none"}, "notes_on_the_results": {"notes": ["No value is given. In PBEsol it has an imaginary harmonic phonon, of 2.9i meV at Γ. The crystal may distort, or be held by its atoms' own motion, or the functional may be wrong. A mode this small can also come from too few k-points. In that phonon, Te has 62% of the atoms' mean square displacement and In 38%. That displacement is 62% in the plane of a and b and 38% along c. Of the mean square motion between Te and its nearest neighbours (Ga), nearly all is across the bonds. For the linear response, the crystal was first relaxed again in PBEsol, where its volume is 4.5% smaller.", "The remaining notes are on the crystal's structure and ground state.", "The ground state's bands, in r²SCAN+rVV10, touch or overlap only slightly, and that functional can close a real gap."]}, "run_times": {"this_property": ["PBEsol single point (8 atoms, 45 k-points): 5 s on 4 vCPUs (AMD EPYC).", "PBEsol relaxation, 3 runs (8 atoms): from 16 s (96 k-points, 6 steps) to 25 s (360 k-points, 5 steps) on 4 vCPUs (AMD EPYC), summing to 58 s.", "PBEsol+SOC DFPT electron–phonon coupling with its ground state, Boltzmann resistivity and Eliashberg equations, stopped early after an imaginary phonon (8 atoms, 4×4×4 k-mesh, 2×2×2 q-mesh): 6.0 min on 60 vCPUs (Intel Xeon).", "Together these used 6.1 vCPU-hours."]}}